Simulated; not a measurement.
{"formula": "LaAuGe3", "space_group": "Cmcm", "property": "Bader charges", "method": {"name": "r²SCAN, with Bader's analysis of the density", "program": "our DFT code", "known_error": "In our tests on over 100 crystals, our DFT code's and VASP's mean charges of an element differed by 0.01 e in the median, and by about 0.3 e at most, in perchlorates, where our DFT code's match a calculation with all the electrons."}, "notes": ["A Bader charge is not an oxidation state: in a salt it's usually smaller, and in an alloy it also counts how the atoms share the space.", "Our own script averages the atoms' charges, and gives any maximum of the density on a bond between two like atoms of a non-metal or metalloid to those atoms.", "Electrons between the atoms, as in an electride, count as an atom's unless the density has a maximum there.", "The values leave out spin–orbit coupling."], "structure": {"cell": {"a": 6.693, "b": 9.594, "c": 6.661}, "sites": [["La", "4c", 0, 0.2471, 0.25], ["Au", "4c", 0, 0.6293, 0.25], ["Ge", "4c", 0, 0.8909, 0.25], ["Ge", "8e", 0.2587, 0, 0]], "relaxed_in": "r²SCAN", "starting_structure": "a calculated one from the Alexandria database"}, "values": {"mean_charges_e": {"La": 1.61, "Au": -0.95, "Ge": -0.22}, "mean_basin_volumes_Å3": {"La": 23.0, "Au": 24.4, "Ge": 19.8}}, "ground_state": {"method": "r²SCAN", "program": "our DFT code", "energy_above_hull_meV_per_atom": 119, "magnetic_order": "none"}, "notes_on_the_results": {"notes": ["The remaining notes are on the crystal's structure and ground state.", "The crystal's relaxation began in space group P2_1/m with 10 atoms in the primitive cell, and ended within 0.03 Å of the higher symmetry of space group Cmcm."]}, "run_times": {"this_property": ["Our DFT code, r²SCAN single point with Bader charges (10 atoms, 420 k-points): 25 s on 16 vCPUs (Intel Xeon)."]}}